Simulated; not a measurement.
{"formula": "La9Co2In3", "space_group": "P-3m1", "property": "optical response and colour of a metal", "method": {"name": "r²SCAN", "program": "dft", "known_error": "In our tests on 21 metals, its reflectance near 633 nm missed the measured one by 4 percentage points in the median, but by 19 to 28 in copper, TiN and AuAl₂, and in an earlier test by 38 in VN."}, "notes": ["The spectrum is that of independent particles, without local fields or spin–orbit coupling. The free electrons' damping isn't calculated, but taken as 0.1 eV. The transitions between bands are smeared by 0.1 eV, and their lifetimes, which would smooth peaks and dips, are left out.", "A reflectance is a flat surface's at normal incidence, and the colour is that of its mirror reflection in daylight. They and ε are means over polarisations. The film is free-standing and has that mean ε, and the sunlight is AM1.5G. The sphere is far smaller than the wavelength, and a value for a range is a mean over photon energy. The dip is the lowest clear local minimum from 390 to 750 nm, and its place is only rough.", "r²SCAN misplaces the f levels of La, so the transitions from or to them are unreliable.", "The lowest plasmon is taken as the first energy at which ε₁ rises through zero with an ε₂ under 2, or under 5 if that zero is sharp. The strongest peak of energy loss can lie far higher. Over 8 eV ε₁ often grazes zero, so the plasmon can be many eV wide, and another zero could have counted. Its energy hasn't been tested against measurement.", "The remaining notes are on the crystal's structure and ground state.", "r²SCAN puts the magnetic metals Cr, Fe and Co too low in energy beside many of their compounds, so one that has been made can seem unstable, most of all where that element is among its competing phases."], "values": {"unscreened_plasma_energy_of_free_electrons_eV": 2.21, "polarisation_of_plasmon_and_onset": "none, as they are those of the mean ε", "lowest_plasmon_eV": 10.61, "interband_onset_eV": null, "reflectance_percent": {"450 nm": 49, "550 nm": 54, "633 nm": 55, "650 nm": 55}, "permittivity_at_633_nm": {"ε1": -0.94, "ε2": 20}, "dip_in_reflectance": {"wavelength_nm": 390, "reflectance_percent": 47}, "interband_ε2": {"0.5 eV": 78, "0.75 eV": 44, "1 eV": 41, "1.25 eV": 28, "1.5 eV": 24, "2 eV": 20, "3 eV": 12, "5 eV": 7.8}, "plasmonic_quality_−ε1/ε2_at_633_nm": 0.05, "colour_CIELAB": {"L*": 78, "a*": -1, "b*": 4, "C*": 4}, "sunlight_absorbed_by_an_opaque_piece_percent": 42, "daylight_through_a_10_nm_film_percent": 25, "width_of_hyperbolic_range_eV": 0.0, "absorption_of_a_small_sphere_in_water_um2_per_um3": {"400 to 700 nm": 17, "700 to 1350 nm": 5.6}, "mean_interband_ε2_from_800_to_2500_nm": 40}, "structure": {"cell": {"a": 7.433, "c": 9.137}, "sites": [["La", "3e", 0.5, 0, 0], ["La", "6i", 0.1653, 0.8347, 0.3326], ["Co", "2d", "1/3", "2/3", 0.1703], ["In", "1a", 0, 0, 0], ["In", "2d", "1/3", "2/3", 0.6594]], "relaxed_in": "r²SCAN", "starting_structure": "a calculated one from the Alexandria database"}, "ground_state": {"method": "r²SCAN", "program": "dft", "energy_above_hull_meV_per_atom": 29, "magnetic_order": "none"}, "notes_on_the_results": {"notes": ["The mean ε₁ first rises through zero at 0.83 eV, but with an ε₂ of 44 that is too damped to count as a plasmon. The lowest zero that is sharp, or has little loss, is the plasmon at 10.61 eV.", "The mean ε₂ of the transitions between bands is already over 1 at 0.3 eV, the lowest energy that is looked at, so no onset is given. A clear window, in which it stays under 1 just above the plasmon, is looked for only where the plasmon lies under 5 eV.", "The absorption of a small sphere of it in water has no strong, clear peak between 0.5 and 5 eV, but rises to 67 μm² per μm³ by 5 eV. The sphere's plasmon needs ε₁ near −3.5 and a small ε₂.", "From 1.73 eV to 1.92 eV, ε₁ is negative for one polarisation and positive for another, and that is the widest of several such stretches. But to count as hyperbolic it has to be larger in size than ε₂ in both, and no such range is 0.05 eV wide. Within that stretch it comes nearest at 1.87 eV, where ε is −0.65 + 20i across c and 0.65 + 21i along c."]}, "run_times": {"this_property": ["r²SCAN single point with independent-particle optics (14 atoms, 144 k-points, 322 bands, k·p interpolation between the k-points): 4.9 min on 4 vCPUs (AMD EPYC)."]}}